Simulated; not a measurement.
{"film": "amorphous In–Ga–Zn oxide (In:Ga:Zn = 3:1:2)", "defect": "one added H", "method": "Plane-wave PAW DFT in VASP 6.6.1, with the potentials In_d, Ga_d_GW, Zn, O and H, at 450 eV, in a periodic amorphous cell of about 72 metal atoms, made self-consistent at the one k-point (¼, ¼, ¼). Each run begins with a rough one in PBEsol, which in a charged cell gives a BRMIX warning, as it starts from neutral atoms. Every run is a single point at a structure that r²SCAN relaxed in our DFT code, in a cell that a learned potential had quenched. A defect's structure is a minimum from a search about one site. It needn't be the lowest there, nor its charge the stable one. The cell has one defect for about 100 O, and a uniform background cancels any charge. Its O are matched to the perfect film's by the least movement, which also names any vacant site, and a distance from the defect is from the nearest of that site and its H. r²SCAN and LAK are meta-GGAs, and HSE06 is a screened hybrid. A shift is a core electron's binding energy, as XPS sees it, less its element's mean in the perfect cell. An initial-state shift has no hole, and is that of the depth of r²SCAN's 1s level, for the metals too. A shift with the hole comes from the cost in total energy of taking an electron from one atom's O 1s, In 3d, Ga 2p or Zn 2p shell and out of the cell, while the valence electrons relax, without spin, and the atoms and the other core electrons are held. That cost less the 1s level's depth is set against its mean over eight O, or two atoms of that metal, drawn at random from the perfect cell, and the difference is added to the initial-state shift. A defect's cell is aligned with the perfect one on the levels of the half of the atoms that lie furthest from the defect. The atoms described are any hydroxyl's O, the nearest metal to any H on metal and, where electrons are trapped, the nearby metal or pair of metals whose spheres gain most s electrons in r²SCAN. Beside an H, those must also match the metals that hold the electrons in our DFT code. If that leaves no O or no metal, the most changed one is added, which is that within 4 Å whose 1s level the defect moves most, up or down. In, Ga and Zn count as bonded to O within 2.65, 2.35 and 2.5 Å, and to H within 2.45, 2.2 and 2.25, and H to O within 1.3.", "film's_making": "The film is modelled by 7 cubic, periodic and stoichiometric cells of 168 atoms, with no surface and no hydrogen of their own. A learned potential cooled each from a melt, at 10 K/ps from 1,900 to 700 K, at no pressure. 1 more of this film's cells was dropped for beginning to crystallise. r²SCAN relaxed the cells to zero pressure, though a cube keeps a shear stress of about 1 GPa, and aged them: it put a vacancy (neutral, and +2) or a proton at each O, or a hydride beside each metal atom, relaxed, undid that and relaxed again, and kept any form that was over 0.04 eV lower with no O–O or metal–metal bond. A wider search can still find lower ones. A sputtered or ALD film isn't made so, and its structure may differ.", "known_errors": "An initial-state shift can have the wrong sign beside a defect: in our first 450 or so defects, r²SCAN's hole added 0.4 to 1.0 eV at a hydroxyl, and took 0.3 to 1.0 eV from a metal with trapped electrons, 0.2 ± 0.1 from a hydride's metal and 0.1 ± 0.2 from an O beside a vacancy. Beside a charged defect that was alone, with no free carriers, the shifts would be roughly 0.2 eV higher for each positive charge and lower for each negative one, which can be 100% of them, and that isn't added. The few drawn atoms leave the zero of the shifts with a hole unsure by about 0.04 eV, or 8% of a shift of 0.5 eV. In five defects' cells, a cutoff of 600 eV or four k-points moved r²SCAN's shifts by at most 0.01 eV, or 2% of their mean size. Between gases, such shifts were within about 5% of those of PySCF with all electrons, though each metal had only two or three gases. No larger cell was tried, and no second code has repeated a film.", "lab_check": "Against hydroxyls' measured O 1s shifts in eight crystalline hydroxides and oxyhydroxides, r²SCAN's were 14% (0.16 eV) off on average, mostly too small, which passes our bar of 25%. LAK's and HSE06's were 12% off. In amorphous InGaZnO₄, ZnGa₂O₄ and ZnAl₂O₄, seven separations of O 1s from a metal's line, less the same in that metal's own oxide, were 92% (0.23 eV) off in r²SCAN, which misses that bar, though the sources themselves scatter by 0.1 to 0.3 eV. The shifts of metal–metal bonds in GaSe and InSe had the right sign and were 33% too small, but are too few for a test. No shift at a vacancy or a hydride was checked.", "series": "XPS shifts: added H atoms in amorphous In–Ga–Zn oxide (In:Ga:Zn = 3:1:2)", "cell": {"name": "cell 1, site 99", "atoms_with_no_defect": "In36 Ga12 Zn24 O96", "side_Å": 12.97, "film's_density_g/cm³": 6.19}, "charge": "−1", "hydrogen_is": "H on metal", "atoms_within_4_Å_of_the_defect_or_described_below,_by_their_numbers_in_this_cell,_xyz_in_Å": "H 168: 0.00 0.00 0.00; Zn 69: -0.90 -0.49 -1.37; In 20: -0.05 1.80 0.55; O 72: -0.11 -2.37 -0.95; O 141: -1.28 1.92 -1.17; O 81: -1.57 -1.44 1.61; O 85: 0.05 0.91 2.53; O 124: 1.69 1.93 -0.83; In 6: 0.16 -2.58 1.16; O 139: 0.52 -0.11 -2.80; O 111: 1.71 -1.43 1.91; Zn 51: 0.35 1.88 -2.32; Zn 70: 3.07 0.58 -0.69; O 126: -2.83 -0.97 -1.22; Ga 39: -1.20 -0.36 3.03; Zn 55: 2.07 0.32 2.62; In 0: 1.51 -2.06 -2.43; O 167: 3.11 -1.36 -1.13; O 165: 3.34 0.97 1.21; In 1: -3.10 -2.23 0.50; O 88: 0.47 3.40 1.77", "about_this_form": ["This form came from a search for H on metal, which usually isn't the lowest at this charge: in r²SCAN a hydroxyl beside a metal–metal bond is often lower.", "The film doesn't go back once this defect is undone, so its changes include a lasting rearrangement."], "atoms": [{"line": "O 1s of atom 88", "is": "the most changed O within 4 Å", "neighbours_(and_how_many_O_each_metal_has)": "Ga at 1.84 Å (5 O), In at 2.07 Å (4 O), In at 2.15 Å (6 O)", "from_the_defect_Å": 3.86, "in_the_perfect_film": "Ga at 1.82 Å (5 O), In at 2.05 Å (5 O), In at 2.16 Å (6 O)", "moved_from_there_Å": 0.34, "initial-state_shift_in_r²SCAN_eV": -0.23, "of_which_the_change_from_the_perfect_film_eV": 0.25, "shift_with_the_hole_eV": {"r²SCAN": -0.03, "LAK": -0.04, "HSE06": -0.04}}, {"line": "Zn 2p of atom 69", "is": "the nearest metal to an H on metal", "neighbours": "O at 1.99, 2.06, 2.09 and 2.44 Å; H at 1.71 Å; nearest metal Zn at 2.85 Å", "from_the_defect_Å": 1.71, "in_the_perfect_film": "O at 1.98, 1.98, 2.06 and 2.09 Å; nearest metal In at 2.92 Å", "moved_from_there_Å": 1.03, "initial-state_shift_in_r²SCAN_eV": 0.74, "of_which_the_change_from_the_perfect_film_eV": 0.07, "shift_with_the_hole_eV": {"r²SCAN": 0.53, "LAK": 0.54, "HSE06": 0.55}}], "other_atoms_within_4_Å": {"columns": "the atom (and its neighbours), its distance from the defect in Å, its initial-state shift in r²SCAN, and the change in that from the perfect film, in eV", "rows": ["In 20 (4 O and 1 H, was 5 O) 1.88 0.42 0.12", "O 72 (In3Zn) 2.55 0.18 -0.05", "O 141 (In2Zn2, was In2Zn) 2.59 -0.06 0.05", "O 81 (In2Ga) 2.67 0.34 0.00", "O 85 (InGa2Zn) 2.69 0.26 -0.14", "O 124 (InGaZn2) 2.70 0.38 0.07", "In 6 (5 O) 2.83 -0.18 0.04", "O 139 (In2Zn2) 2.85 0.27 -0.24", "O 111 (In2Zn) 2.93 -0.73 0.01", "Zn 51 (4 O) 3.01 0.31 0.16", "Zn 70 (4 O) 3.20 -0.10 0.02", "O 126 (In3Zn) 3.23 0.90 0.09", "Ga 39 (4 O) 3.28 0.29 -0.02", "Zn 55 (5 O) 3.35 -0.43 0.02", "In 0 (6 O) 3.53 0.08 0.00", "O 167 (In3Zn) 3.58 0.23 -0.02", "O 165 (InZn3) 3.68 -0.66 0.08", "In 1 (5 O) 3.85 0.35 0.03"]}, "initial-state_shifts_in_r²SCAN_of_the_cell's_96_O": {"mean_change_from_the_perfect_film_of_the_11_within_4_Å_eV": 0.01, "greatest_eV": {"here": 0.9, "at_the_same_sites_in_the_perfect_film": 0.81}, "number_over_+0.8_eV": {"here": 1, "at_the_same_sites_in_the_perfect_film": 1}}, "rough_addition_to_the_shifts_beside_the_defect_if_it_were_alone,_with_no_background_or_free_carriers,_as_a_point_charge_in_the_film's_calculated_static_permittivity_eV": -0.18, "mean_seconds_for_one_hole_on_16_vCPUs,_with_the_last_two_starting_from_r²SCAN's_orbitals": {"the start in PBEsol": 282, "r²SCAN": 471, "LAK": 642, "HSE06": 2990}, "run_times": ["r²SCAN ground state, with core levels and field gradients, in VASP, 2 runs (168 to 169 atoms): 529 to 645 s each on 16 vCPUs (AMD EPYC, Intel Xeon).", "single points with a core hole in r²SCAN, then LAK, then HSE06, in VASP, 2 runs (169 atoms): 3,827 to 4,945 s each on 16 vCPUs (AMD EPYC).", "LAK ground state, with core levels and field gradients, in VASP (169 atoms): 1,045 s on 16 vCPUs (AMD EPYC).", "HSE06 ground state, with core levels and field gradients, in VASP (169 atoms): 3,298 s on 16 vCPUs (AMD EPYC)."]}